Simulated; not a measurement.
{"formula": "CeYBr6", "space_group": "C2/m", "property": "band gap", "method": {"name": "HSE06, without phonons or spin–orbit coupling", "program": "dft", "known_error": "We have no test on such magnets, and in our tests on 44 magnetic insulators of 3d metals HSE06 missed the measured gap by 0.7 eV on average."}, "notes": ["The least direct gap is taken within one spin.", "Coordinates of k are in the reciprocal axes of the conventional cell.", "The remaining notes are on the crystal's structure and ground state.", "r²SCAN leaves the 4f electron of trivalent Ce at the Fermi level, which can make an insulator a metal. A partly filled 4f shell has several states in r²SCAN, and a calculation can end in one that is up to 0.1 eV per atom above the lowest.", "r²SCAN+rVV10 can choose the wrong magnetic order, or give one to a crystal that really has none."], "caution": "The crystal's structure or ground state is in some doubt; see the notes after the results.", "values": {"band_gap_eV": 4.29, "gap_type": "indirect, but nearly direct", "valence_top_at": "Γ", "conduction_bottom_at": "zone-boundary point k = (0, 1, 0)", "least_direct_gap_eV": 4.31, "least_direct_gap_at": "zone-boundary point k = (0, 1, 0)"}, "structure": {"cell": {"a": 7.07, "b": 11.692, "c": 7.057, "beta": 106.81}, "sites": [["Ce", "2a", 0, 0, 0], ["Y", "2d", 0, 0.5, 0.5], ["Br", "4i", 0.2493, 0, 0.7398], ["Br", "8j", 0.2364, 0.3347, 0.7433]], "relaxed_in": "r²SCAN+rVV10", "starting_structure": "a calculated one from the Alexandria database"}, "ground_state": {"method": "r²SCAN+rVV10", "program": "dft", "energy_above_hull_meV_per_atom": 64, "band_gap_eV": 1.1, "magnetic_order": "ferromagnetic", "kind_of_order_is_decided_in_this_method": false}, "notes_on_the_results": {"notes": ["Both edges belong to the majority spin.", "The remaining notes are on the crystal's structure and ground state.", "The magnetic order is undecided, since the lowest states are too close to rank with confidence."]}, "run_times": {"this_property": ["HSE06 single point with band energies (8 atoms, 3×3×3 k-mesh, bands at 8 k-points, spin-polarised): 82 s on 16 vCPUs (AMD EPYC)."]}}